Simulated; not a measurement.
{"material": "amorphous Ti₅₀Si₂₄La₁₃Nb₁₃ oxide", "nominal_atomic_percent": {"La": 4.33, "Nb": 4.33, "O": 66.67, "Si": 8.0, "Ti": 16.67}, "how_its_cells_were_made": "The learned potential PET-MAD-S 1.6 cooled 6 melts of about 100 atoms (starting temperature 3100 to 3900 K) at 67 to 87 K/ps, with its pressure corrected to DFT's, to 45% of their starting temperature, and then to 300 K in a few ps. VASP, in r²SCAN+rVV10 without spin, then relaxed each glass's atoms and volume at 0 K. Springs kept the hot anions from pairing. So fast a quench leaves more disorder than a real glass has, and the composition may really crystallise or unmix.", "cell": "Number 6 of 6. One cell's values scatter about the glass's.", "atoms_in_the_cell": {"La": 4, "Nb": 4, "O": 66, "Si": 8, "Ti": 17}, "structure": {"method": "A learned potential's quench, last relaxed in r²SCAN+rVV10 by our DFT code.", "cubic_cell_side_angstrom": 10.687, "positions_angstrom": {"La": [[4.52, 0.64, 3.42], [5.23, 4.51, 0.82], [7.26, 3.67, 4.11], [5.56, 5.48, 7.54]], "Nb": [[0.98, 8.19, 8.42], [8.36, 0.15, 2.88], [8.03, 1.13, 8.14], [6.27, 10.58, 0.41]], "O": [[5.22, 7.06, 9.39], [8.25, 2.92, 8.91], [3.62, 9.7, 7.21], [1.57, 2.53, 1.34], [8.92, 6.98, 0.64], [0.76, 5.2, 1.33], [1.01, 8.93, 3.64], [2.64, 8.4, 9.31], [8.87, 0.14, 9.52], [0.29, 1.47, 4.79], [7.52, 7.55, 8.5], [6.54, 10.28, 2.41], [2.83, 0.97, 9.41], [1.89, 3.98, 9.49], [10.3, 0.79, 2.35], [6.67, 1.97, 7.02], [3.25, 4.88, 2.43], [3.92, 2.51, 0.28], [1.02, 10.05, 7.84], [4.99, 3.83, 9.05], [4.42, 0.19, 1.08], [9.59, 4.43, 10.66], [10.1, 8.45, 9.5], [9.27, 5.16, 8.15], [5.94, 6.81, 1.26], [2.21, 0.38, 2.47], [1.06, 7.34, 6.81], [9.47, 1.06, 6.97], [8.12, 8.1, 6.05], [9.68, 3.4, 6.11], [8.04, 4.58, 2.14], [7.14, 8.98, 0.13], [3.17, 5.88, 0.04], [5.14, 2.5, 5.06], [7.31, 10.12, 7.61], [3.15, 5.83, 7.98], [0.97, 6.41, 9.36], [0.83, 7.95, 1.15], [6.23, 1.36, 9.77], [7.92, 1.43, 4.04], [5.58, 8.28, 6.95], [8.99, 9.34, 3.82], [4.11, 1.64, 7.39], [9.55, 5.89, 5.51], [1.19, 4.72, 5.95], [5.28, 3.11, 2.73], [5.25, 8.53, 4.31], [9.99, 6.45, 3.22], [7.45, 7.1, 3.56], [7.41, 4.73, 6.29], [8.05, 0.94, 1.04], [5.37, 10.68, 5.67], [1.07, 10.64, 0.31], [3.89, 4.85, 5.62], [9.62, 9.49, 1.2], [3.39, 7.61, 2.5], [2.7, 2.63, 3.88], [1.79, 6.36, 4.19], [0.07, 3.73, 3.38], [5.11, 9.82, 9.61], [10.52, 2.15, 10.15], [3.22, 9.83, 4.74], [3.47, 7.61, 5.73], [5.43, 5.49, 3.69], [7.21, 5.24, 9.88], [1.27, 1.95, 7.11]], "Si": [[5.32, 1.49, 6.31], [2.31, 5.55, 9.35], [10.58, 2.01, 6.26], [10.07, 8.13, 0.39], [9.0, 4.81, 6.61], [8.55, 4.42, 9.42], [4.46, 9.14, 5.78], [7.21, 8.56, 7.28]], "Ti": [[0.75, 9.82, 2.08], [2.31, 6.23, 1.65], [4.56, 2.12, 9.28], [1.04, 2.12, 3.25], [8.85, 7.6, 4.44], [0.69, 3.61, 0.1], [9.45, 5.51, 1.68], [9.87, 0.66, 0.21], [2.34, 0.55, 7.69], [4.03, 3.95, 3.93], [4.33, 8.62, 8.68], [2.6, 8.18, 4.08], [6.86, 7.21, 10.27], [2.48, 5.97, 6.15], [5.65, 7.16, 3.12], [0.33, 5.23, 4.42], [2.67, 1.04, 0.65]]}}, "density": {"method": "The volume that VASP's r²SCAN+rVV10 gave after the learned potential's quench.", "known_error": "It was 4% from the measured density (root mean square) in 45 oxide glasses and dense films.", "g_per_cm3": 4.11}, "thermal_conductivity": {"method": "Calculated by the harmonic theory of Allen and Feldman, in r²SCAN+rVV10 without spin, by our plane-wave PAW DFT code. That relaxed the cell's atoms again at its volume, to 0.003 eV/Å, and found its force constants by perturbation theory, at 500 eV and Γ. They were interpolated to 4×4×4 wavevectors, with the long-ranged forces of the Born charges. A mode's diffusivity sums its couplings to the others by the heat flux, and we gave that sum's delta function a Gaussian's standard deviation of 1.2 meV, which is four spacings of the lower half of the modes. The modes have Bose–Einstein statistics, and the structure is frozen at every temperature. Anharmonicity, the long free paths of sound waves, any electrons' heat and a film's interfaces are left out.", "known_error": "It usually reads low, and it failed its check on films. For about 55 bulk oxide glasses at room temperature, it gave a median 0.8 of the measured value, and 0.65 to 1.1 for eight in ten. About a quarter of those were measured as diffusivities, which we multiplied by our own heat capacities. For 19 oxide and nitride films the median was 0.8 too, but that range was 0.5 to 1.6, and it predicted the changes between one laboratory's films no better than assuming none. In–Zn and In–Ga–Zn oxides read 0.45 to 0.75, and no oxide of Hf or Zr could be checked. Other temperatures are nearly unchecked, and the cold values can be much lower still, as Si₃N₄'s was at 100 K.", "at_300_k_w_per_m_k": 0.925, "along_x_y_and_z_at_300_k_w_per_m_k": [0.903, 0.891, 0.982], "by_temperature_w_per_m_k": {"100 K": 0.435, "150 K": 0.617, "200 K": 0.752, "250 K": 0.851, "300 K": 0.925, "400 K": 1.02, "500 K": 1.08, "600 K": 1.11}}, "dielectric_response": {"method": "Perturbation theory in r²SCAN+rVV10 by our DFT code, on a shifted 2×2×2 mesh, with the ions' part from the harmonic modes at Γ. One soft mode can dominate that part in a cell.", "known_error": "These weren't themselves checked against measurements. In 356 oxide cells both constants were a median 2% above those of a method in VASP, whose static constant erred by about 25% against measured oxides. That one was 1.6 to 1.8 times too high for five of nine films with much La or Zr, and only 0.4 to 0.6 of the four highest measured constants, those of Nb₂O₅, SrTa₂O₆, LaLuO₃ and a bismuth borate.", "electronic_dielectric_constant": 4.43, "static_dielectric_constant": 21.1, "mean_born_charges_e": {"La": 4.4, "Nb": 6.07, "O": -2.38, "Si": 4.02, "Ti": 4.89}}, "run_times": ["r²SCAN+rVV10 relaxation, perturbation theory with a field and Allen–Feldman sums in our DFT code (99 atoms): 433 s on 16 vCPUs (AMD EPYC)."]}